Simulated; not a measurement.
{"formula": "MnGa2Se4", "space_group": "P-42m", "property": "magnetic ground state among collinear orders", "method": {"name": "r²SCAN+rVV10", "program": "dft", "known_error": "On insulators without a U in our tests, it told rightly whether a magnet has a net moment or is an antiferromagnet in 124 of 135, missed measured ordered moments by 0.4 μB on average, and gave an order to 9 of 22 that really have none. Its competing phases and elements may have used any of our builds. Put on one zero, their energies agreed within 0.13 meV per atom in nine of ten, but about one magnetic run in fifty ended in another state."}, "notes": ["The moments are spins alone, and a site's is that within a sphere whose radius is about 0.4 of its atom's shortest bond.", "Without a U, the gap in r²SCAN+rVV10 of a compound with moments on an open d shell can be several times too narrow."], "caution": "Some of these results are doubtful; see the notes after them.", "structure": {"cell": {"a": 5.443, "c": 5.796}, "sites": [["Mn", "1a", 0, 0, 0], ["Ga", "2f", 0.5, 0, 0.5], ["Se", "4n", 0.2687, 0.2687, 0.2469]], "relaxed_in": "r²SCAN+rVV10", "starting_structure": "a calculated one from the Alexandria database"}, "values": {"magnetic_order": "antiferromagnetic", "kind_of_order_is_decided_in_this_method": true, "net_moment_μB_per_formula_unit": 0.0, "site_moments_μB": {"Mn": [4.24, -4.24]}, "list_of_orders": [{"order": "the ground state's order (spins opposed in all of the Mn–Mn pairs at 5.44 Å and none at 5.80 Å)", "energy_meV_per_magnetic_atom": -16.1}, {"order": "spins opposed in none of the Mn–Mn pairs at 5.44 Å and all at 5.80 Å", "energy_meV_per_magnetic_atom": -12.9}, {"order": "spins opposed in half of the Mn–Mn pairs at 5.44 Å and all at 5.80 Å", "energy_meV_per_magnetic_atom": -11.6}, {"order": "spins opposed in half of the Mn–Mn pairs at 5.44 Å and none at 5.80 Å", "energy_meV_per_magnetic_atom": -9.7}, {"order": "parallel spins", "energy_meV_per_magnetic_atom": 0}]}, "ground_state": {"method": "r²SCAN+rVV10", "program": "dft", "energy_above_hull_meV_per_atom": 11}, "notes_on_the_results": {"notes": ["By their coarse meshes of k-points, the list's energies can be several meV off.", "The crystal lies 11 meV per atom above another structure of this formula, a measured one (COD 7222755) in space group I-4.", "Spins are opposed in all of the Mn–Mn pairs at 5.44 Å and in none at 5.80 Å. The spins form alternating (110) layers, 3.8 Å apart.", "This is the lowest state found from six collinear starts. The list's distances and energies, per Mn, are from rougher runs with fewer k-points, on the structure relaxed from parallel spins. With the full k-points, and relaxed only where that promised a gain, this state lies 16.2 meV per Mn below parallel spins. Relaxing this order promised next to no gain, so its structure is the one to which the parallel start relaxed. The list leaves out further states, from −6.0 up."]}}